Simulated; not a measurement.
{"formula": "HgIn2Se4", "space_group": "I-4", "property": "piezoelectric response", "method": {"name": "r²SCAN+rVV10, from the Berry phases and stresses of strained cells, the Born charges and the vibrations at Γ, at 0 K, with the response to a field in r²SCAN", "program": "dft", "known_error": "In our tests of r²SCAN on three crystals like wurtzite, d₃₃ was 2 to 20% from the measured one, and a soft crystal's coefficients, or those whose electrons' and atoms' parts largely cancel, can be much further off."}, "notes": ["The coefficients are the independent ones of one domain, in Voigt's notation, with x along a and y in the plane of a and b. e is for a held strain, and d for a free crystal. Both change sign in the inverted crystal.", "The values leave out spin–orbit coupling.", "The remaining notes are on the crystal's structure and ground state.", "Without spin–orbit coupling, a narrow gap in r²SCAN+rVV10 of a compound of Sb, Te, Hg or Tl can be too wide as well as too narrow.", "With spin–orbit coupling a gap in r²SCAN+rVV10 is usually too narrow, so it needn't be nearer the real one than the gap without."], "values": {"largest_longitudinal_e_C_per_m2": 0.37, "largest_longitudinal_d_pC_per_N": 8.0, "largest_shear_d_pC_per_N": 14.8, "size_of_hydrostatic_d_pC_per_N": 0.0, "largest_longitudinal_g_mV_m_per_N": 68.9, "largest_thickness_coupling_k2_percent": 1.9, "largest_shear_thickness_coupling_k2_percent": 3.9, "largest_clamped_film_e31f_C_per_m2": 0.33, "largest_harvesting_figure_GPa": 1.0, "e_C_per_m2": {"e14": 0.31, "e15": -0.06, "e31": -0.02, "e36": 0.33}, "d_pC_per_N": {"d14": 13.2, "d15": -2.3, "d31": -1.4, "d36": 14.6}, "elastic_constants_GPa": {"C11": 44.8, "C12": 26.5, "C13": 28.8, "C33": 47.3, "C44": 23.5, "C66": 22.9, "C16": 0.6}}, "structure": {"cell": {"a": 5.877, "c": 11.575}, "sites": [["Hg", "2a", 0, 0, 0], ["In", "2b", 0, 0, 0.5], ["In", "2c", 0, 0.5, 0.25], ["Se", "8g", 0.2217, 0.2674, 0.639]], "relaxed_in": "r²SCAN+rVV10", "starting_structure": "a measured one from the Crystallography Open Database"}, "ground_state": {"method": "r²SCAN+rVV10", "program": "dft", "energy_above_hull_meV_per_atom": 0, "magnetic_order": "none"}, "notes_on_the_results": {"notes": ["The longitudinal e is largest in size along (x, y, z) = (0.54, 0.61, 0.58), at +0.37 C/m². Of that, −0.68 comes from the electrons with the atoms held, and +1.05 from the atoms' shifts.", "A plate's most nearly longitudinal thickness vibration has a coupling k² of up to 1.9%, with the plate's normal along (x, y, z) = (0.53, 0.63, 0.57). Along it, the static permittivity with the cell held is 12.6, and the stiffness against stretching is 65 GPa. A shear thickness vibration's k² is up to 3.9%, with the normal along (x, y, z) = (−0.05, 0.70, 0.71). Its motion is along (x, y, z) = (1.00, 0.04, 0.06), with an e of 0.32 C/m² in size and a stiffness at zero field of 23.0 GPa. The static permittivity along that normal is 12.5.", "In a film that its substrate holds in the plane, the transverse coefficient e₃₁,f, which is the charge on its faces for a stretch in the plane, is up to 0.33 C/m² in size, with the film's normal along c. With that normal, e₃₁,f is −0.33 C/m² for a stretch along (x, y, z) = (0.72, −0.69, 0.00), against +0.33 for one across that. Of the −0.33, +0.60 comes from the electrons with the atoms held, and −0.93 from the atoms' shifts. The harvesting figure e₃₁,f²/ε is up to 1.0 GPa, with the normal along c, where the film's relative permittivity is 12.1.", "In size, the largest longitudinal d is 8.0 pC/N, along (x, y, z) = (0.52, 0.63, 0.58). The largest voltage coefficient g of a plate with electrodes on its faces, which is d over the free crystal's permittivity, both along its normal, is 68.9 mV m/N, along (x, y, z) = (0.52, 0.62, 0.58). The largest shear coefficient of any cut is 14.8 pC/N in size, with the field along c, and the shear in the plane normal to the field. The crystal isn't polar, so an equal pressure on all sides gives no polarisation."]}, "run_times": {"this_property": ["r²SCAN+rVV10 finite-difference Γ-point phonons with their ground state (7 atoms, 128 k-points): 50 s on 16 vCPUs (AMD EPYC).", "r²SCAN DFPT permittivity and Born charges with their ground state (7 atoms, 128 k-points, 432-point k-mesh for the density and further k-points of its own for the field's response): 1.8 min on 16 vCPUs (AMD EPYC).", "r²SCAN+rVV10 single point with Berry-phase polarisation (7 atoms, 8×8×8 k-mesh): 31 s on 4 vCPUs (AMD EPYC).", "r²SCAN+rVV10 single point with Berry-phase polarisation, 4 runs (7 atoms, 8×8×8 k-mesh): 16 to 52 s each on 16 vCPUs, summing to 2.1 min.", "Together these used 77 vCPU-minutes."]}}